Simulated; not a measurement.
{"formula": "Cs2YbCl4", "space_group": "I4/mmm", "property": "Seebeck coefficient against doping and temperature", "of": {"carriers": "electrons"}, "method": {"name": "Boltzmann equation at a constant relaxation time, on r²SCAN's bands with spin–orbit coupling and without rVV10", "program": "The DFT code and BoltzTraP2 26.3.1", "known_error": "In our tests on 18 doped crystals with gaps under 1 eV in r²SCAN, it missed 76 measured coefficients by 24 μV/K in the median, and nine in ten by under 100. Our checks add no k-points between the lines that a note describes, so a value can occasionally be off by several times what they show, above all where many bands cross near an edge, as in a supercell."}, "notes": ["The undoped values hang on the gap, and the coefficient above all on the assumption that electrons and holes have the same relaxation time.", "Each mass is that of one parabolic band with as many electrons and the same conductivity or Seebeck coefficient. Those are of the electrons alone, and count the undoped crystal's own among them.", "The values without an axis are for grains of all orientations side by side.", "While one sign of carrier conducts, the coefficient depends on how the relaxation time changes with energy, and not on its length. The second set of values has scattering in proportion to the density of states, which in doped crystals missed measurements by more, nearly always falling short, and sometimes had the wrong sign.", "Doping only moves the Fermi level in the static crystal's bands, which is crude at 10²¹ per cm³. Phonon drag and polarons are left out, and whether the crystal can be so doped or so heated isn't calculated.", "The remaining notes are on the crystal's structure and ground state.", "r²SCAN binds trivalent Yb too weakly, by about 0.6 eV for each Yb atom beyond its usual error, and divalent YbCl₂ by 0.4, in our tests against measurement.", "r²SCAN puts ytterbium's filled 4f states too high, so the real gap may be much wider than r²SCAN's.", "The ground state's two gaps alone don't show whether spin–orbit coupling has inverted the bands.", "With spin–orbit coupling a gap in r²SCAN+rVV10 is usually too narrow, unless the bands are inverted, so it needn't be nearer the real one than the gap without."], "caution": "Some of these results are doubtful; see the notes after them.", "values": {"net_doping_per_cm3": [1e+18, 1e+19, 1e+20, 1e+21], "seebeck_coefficient_microvolt_per_K": {"300 K": [-373, -194, -60, null], "600 K": [-232, -216, -122, null], "900 K": [-194, -191, -163, -71]}, "seebeck_coefficient_with_scattering_by_density_of_states_microvolt_per_K": {"300 K": [-329, null, -34, null], "600 K": [-183, -165, -64, null], "900 K": [-118, -115, -80, -22]}, "seebeck_coefficient_by_axis_microvolt_per_K": {"a": {"300 K": [-373, -194, -61, null], "600 K": [-234, -218, -127, null], "900 K": [-203, -200, -173, -78]}, "c": {"300 K": [null, -193, -59, null], "600 K": [-230, -212, -109, null], "900 K": [-172, -169, -134, -37]}}, "conductivity_over_relaxation_time_1e18_per_ohm_m_s": {"300 K": [0.072, 0.65, 6.0, null], "600 K": [1.1, 1.4, 5.9, null], "900 K": [4.2, 4.4, 7.1, 42]}, "conductivity_over_relaxation_time_by_axis_1e18_per_ohm_m_s": {"a": {"300 K": [0.075, 0.67, 6.3, null], "600 K": [1.2, 1.5, 6.3, null], "900 K": [4.6, 4.8, 7.8, 53]}, "c": {"300 K": [null, 0.6, 5.5, null], "600 K": [1.0, 1.3, 5.2, null], "900 K": [3.5, 3.6, 5.7, 20]}}, "undoped_seebeck_coefficient_microvolt_per_K": {"300 K": -462, "600 K": -234, "900 K": -195}, "undoped_seebeck_coefficient_with_scattering_by_density_of_states_microvolt_per_K": {"300 K": -427, "600 K": -184, "900 K": -118}, "undoped_seebeck_coefficient_by_axis_microvolt_per_K": {"a": {"300 K": -457, "600 K": -235, "900 K": -203}, "c": {"300 K": null, "600 K": -232, "900 K": -173}}, "undoped_conductivity_over_relaxation_time_1e18_per_ohm_m_s": {"300 K": 0.023, "600 K": 1.1, "900 K": 4.2}, "undoped_conductivity_over_relaxation_time_by_axis_1e18_per_ohm_m_s": {"a": {"300 K": 0.024, "600 K": 1.1, "900 K": 4.5}, "c": {"300 K": null, "600 K": 0.98, "900 K": 3.5}}, "undoped_carriers_of_each_sign_per_cm3": {"300 K": 3.5e+17, "600 K": 1.8e+19, "900 K": 7.4e+19}, "fermi_level_above_the_conduction_band_bottom_eV": {"300 K": [-0.05, 0.02, 0.17, null], "600 K": [0.01, 0.02, 0.16, null], "900 K": [0.09, 0.09, 0.16, 0.5]}, "conductivity_mass_in_electron_masses": {"300 K": [0.43, 0.44, 0.47, null], "600 K": [0.46, 0.46, 0.48, null], "900 K": [0.5, 0.5, 0.52, 0.67]}, "seebeck_mass_in_electron_masses": {"300 K": [0.42, 0.42, 0.44, null], "600 K": [0.45, 0.45, 0.5, null], "900 K": [0.55, 0.55, 0.59, 0.82]}, "highest_power_factor_over_relaxation_time_1e10_W_per_m_K2_s": {"300 K": 4.6, "600 K": 14, "900 K": 25}, "doping_at_that_power_factor_per_cm3": {"300 K": 5e+20, "600 K": 5e+20, "900 K": 5e+20}, "seebeck_coefficient_at_that_power_factor_microvolt_per_K": {"300 K": -44, "600 K": -75, "900 K": -103}, "with_a_coefficient_of_at_least_100_microvolt_per_K": {"highest_power_factor_over_relaxation_time_1e10_W_per_m_K2_s": {"300 K": 2.7, "600 K": 10}, "doping_at_that_power_factor_per_cm3": {"300 K": 2e+19, "600 K": 2e+20}, "seebeck_coefficient_at_that_power_factor_microvolt_per_K": {"300 K": -134, "600 K": -101}}, "gap_of_these_bands_eV": 0.32}, "structure": {"cell": {"a": 5.325, "c": 17.134}, "sites": [["Cs", "4e", 0, 0, 0.3571], ["Yb", "2a", 0, 0, 0], ["Cl", "4c", 0, 0.5, 0], ["Cl", "4e", 0, 0, 0.1585]], "relaxed_in": "r²SCAN+rVV10", "starting_structure": "a calculated one from the Materials Project"}, "ground_state": {"method": "r²SCAN+rVV10", "program": "dft", "energy_above_hull_meV_per_atom": 6, "magnetic_order": "none"}, "notes_on_the_results": {"notes": ["Those differ slightly, which adds to the error of any difference between the runs, and can by itself fail a check.", "The undoped crystal's own electrons and holes change the coefficient by 10 μV/K or more up to 10¹⁹ per cm³ at 600 K and up to 10²⁰ at 900 K, and the second set's often at heavier doping and lower temperature too. Those values hang on the gap, and on giving electrons and holes the same relaxation time. r²SCAN usually makes a gap too narrow.", "The bands have a gap of 0.32 eV, against a gap of 0.83 eV without spin–orbit coupling. Without spin–orbit coupling the ground state has a narrower gap, of 0.70 eV, but these bands' own was kept. r²SCAN puts empty f bands too low and filled ones too high, so these results would be unreliable if the narrow f bands of Yb lay near a band edge, which this calculation doesn't tell.", "Within 0.3 eV of their bottom, the conduction bands have minima at Γ (one valley).", "The sums count the calculated bands' states within 1.2 eV of the band edges, with BoltzTraP2's limit on the Fermi function's argument (fd._FD_XMAX) set to 60. For the second set, our script finds the mean squared velocity at each energy in bins of 0.005 meV, on up to eight randomly shifted k-meshes.", "BoltzTraP2 interpolated the bands from 164 k-points that symmetry leaves distinct, and misses further points near the edges by about 1 meV. The crystal's lattice planes lie up to 8.6 Å apart, so each k-point near a band edge was put on a line of 12 across the zone, at right angles to those planes. As a check, the sums were repeated with lines of half as many, and with a Fourier series that is smoother from one line to the next, each time with other random shifts. That changes the given tables of Seebeck coefficients and conductivities by 4% or less, with a coefficient's size taken as at least 86 μV/K and at most 500. Any that it changes by over 5%, or doesn't give, is null, as is an axis's coefficient wherever its conductivity is. So is any mass or power factor that rests on one, or itself changes by over 10%, or whose best doping isn't settled.", "A Seebeck coefficient is also null where the Fermi level would lie over 0.5 eV beyond the gap, which wasn't calculated.", "The highest power factor is sought among the dopings of 10¹⁷ to 10²¹ per cm³ that give the coefficient the carriers' own sign, and leave the Fermi level within 0.5 eV of the gap. At 300 and 600 K its coefficient is under 100 μV/K in size, so the carriers' own conduction of heat would leave a poor thermoelectric."]}, "run_times": {"this_property": ["r²SCAN single point, 2 runs (7 atoms): 5 s (36 k-points) and 7 s (147 k-points) on 4 vCPUs (AMD EPYC).", "r²SCAN single point with band energies, 2 runs (7 atoms, 100 k-points): 7 s (bands at 3 k-points) and 13 s (bands at 60 k-points) on 4 vCPUs (AMD EPYC).", "r²SCAN+SOC single point with band energies, 3 runs (7 atoms, 72 k-points): from 14 s (bands at 20 k-points) to 24 s (bands at 43 k-points) on 16 vCPUs (Intel Xeon), summing to 55 s.", "r²SCAN+SOC single point with band energies (7 atoms, 72 k-points, bands at 112 k-points): 7.8 min on 4 vCPUs (Intel Xeon).", "BoltzTraP2, band interpolation and Boltzmann transport, 3 runs (7 atoms, 9 bands): from 12 s (116 irreducible k-points) to 15 s (164 irreducible k-points) on 4 vCPUs (AMD EPYC), summing to 40 s.", "BoltzTraP2, band interpolation and search for valleys (7 atoms, 9 bands, 58 irreducible k-points): 2 s on 4 vCPUs (AMD EPYC).", "Together these used 51 vCPU-minutes."]}}